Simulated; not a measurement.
{"formula": "Mn(SO2)2(AsF6)2", "space_group": "Fdd2", "property": "orbital make-up of the electronic states", "method": {"name": "r²SCAN+U (U = 1.7 eV on Mn), with Löwdin's projections of the states", "program": "our DFT code", "known_error": "In our tests on eleven compounds of Cr to Ni, VASP's U, which acts on other orbitals than our DFT code's, gave the d states 1 to 9 points more of the valence edge, in one made the lowest empty state another band's, and moved the d states' centre up by up to 0.4 eV and the anion's p down by up to 0.6 in the five where those were compared, while another choice of orbitals often changes a share by 10 to 60% of itself."}, "notes": ["Our DFT code projects the states on free atoms' orbitals, made orthogonal by Löwdin's method, and our own script averages over energy, so counts and shares are approximate.", "A shell's centre is the mean energy of the middle 80% of its filled states, over all its element's atoms, and its marks are the means around their 10% and 90% points. Its count includes its share of the bonds, so a formally empty shell has one too.", "What a shell has below the lowest energy that is counted, as in the 2s bands of N, O and F, is left out, so its count can be short.", "Energies are from the valence-band top, and states are counted down to −12 eV, or −17 for As 4s. A shell may have gaps between its marks, so its centre is a mean and needn't be a level. Weight in a distant band can pull a mark far out, and the centre too.", "The U lowers the filled states of the shell that it acts on and raises the empty ones, so these figures depend on its size.", "The shares of the highest filled and the lowest empty state are means over any states that are degenerate with them. Those within 0.3 eV can differ, since a flatter band nearby can outweigh that state.", "The rest of the states lies in shells that aren't named, such as most elements' outer s, or in no orbital, as between the atoms. Most metals' empty p shells aren't projected on, so their neighbours' counts and shares take in part of that weight.", "The remaining notes are on the crystal's structure and ground state.", "In our tests on five chlorides and bromides, the gap in r²SCAN with a U was up to 1.5 eV too narrow. We have tested no fluoride, whose gap may be several eV too narrow.", "r²SCAN+U can choose the wrong magnetic order, or give one to a crystal that really has none."], "structure": {"cell": {"a": 15.06, "b": 18.086, "c": 9.063}, "sites": [["Mn", "8a", 0, 0, 0.0061], ["As", "16b", 0.0893, 0.1927, 0.946], ["S", "16b", 0.0943, 0.1536, 0.4628], ["O", "16b", 0.0649, 0.1054, 0.3477], ["O", "16b", 0.0871, 0.4571, 0.6728], ["F", "16b", 0.0033, 0.2031, 0.0699], ["F", "16b", 0.0168, 0.1834, 0.802], ["F", "16b", 0.0708, 0.4278, 0.0846], ["F", "16b", 0.0838, 0.0951, 0.9812], ["F", "16b", 0.0854, 0.4486, 0.3491], ["F", "16b", 0.0964, 0.2873, 0.9234]], "relaxed_in": "r²SCAN+U (U = 1.7 eV on Mn)", "starting_structure": "a measured one from the Crystallography Open Database"}, "values": {"filled_shells": {"Mn 3d": {"electrons_per_atom": 5.1, "centre_eV": -1.6, "lower_mark_eV": -4.6, "upper_mark_eV": -0.2}, "As 4s": {"electrons_per_atom": 0.6, "centre_eV": -10.37, "lower_mark_eV": -10.5, "upper_mark_eV": -10.0}, "As 4p": {"electrons_per_atom": 0.9, "centre_eV": -6.56, "lower_mark_eV": -6.9, "upper_mark_eV": -4.9}, "S 3p": {"electrons_per_atom": 2.2, "centre_eV": -5.14, "lower_mark_eV": -6.7, "upper_mark_eV": -2.0}, "O 2p": {"electrons_per_atom": 4.7, "centre_eV": -3.53, "lower_mark_eV": -7.1, "upper_mark_eV": -1.2}, "F 2p": {"electrons_per_atom": 5.6, "centre_eV": -3.68, "lower_mark_eV": -6.8, "upper_mark_eV": -2.1}}, "shares_within_0.3_eV_of_the_valence_band_top_percent": {"Mn 3d": 53, "O 2p": 23, "F 2p": 9, "S 3p": 4, "the rest": 10}, "shares_within_0.3_eV_of_the_conduction_band_bottom_percent": {"S 3p": 53, "O 2p": 42, "Mn 3d": 1, "F 2p": 1, "the rest": 3}, "shares_of_the_highest_filled_state_percent": {"Mn 3d": 51, "O 2p": 26, "F 2p": 7, "S 3p": 5, "the rest": 10}, "shares_of_the_lowest_empty_state_percent": {"S 3p": 53, "O 2p": 42, "Mn 3d": 1, "F 2p": 1, "the rest": 3}}, "ground_state": {"method": "r²SCAN+U", "program": "our DFT code", "energy_above_hull_meV_per_atom": 27, "magnetic_order": "antiferromagnetic"}, "run_times": {"this_property": ["Our DFT code, r²SCAN+U single point with density of states (42 atoms, 4×4×4 k-mesh, 8×8×8 k-mesh for the density of states, spin-polarised): 11 min on 16 vCPUs (AMD EPYC)."]}}